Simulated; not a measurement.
{"formula": "Cu2V2O7", "space_group": "C2/c", "property": "altermagnetism and spin splitting", "method": {"name": "r²SCAN", "program": "dft", "known_error": "Its classing of a given order agreed with a second analysis for all 137 antiferromagnets in our tests, so it is as sure as the calculated order and structure."}, "notes": ["The remaining notes are on the crystal's structure and ground state.", "r²SCAN can choose the wrong magnetic order, or give one to a crystal that really has none."], "caution": "The crystal's structure or ground state is in some doubt; see the notes after the results.", "values": {"is_altermagnet": false, "largest_spin_moment_within_a_sphere_μB": 0.66, "best_other_order_less_best_altermagnet_meV_per_magnetic_atom": -9.3}, "measured": ["Measured on Cu2V2O7 (Fdd2): ordered moment 0.93 μB (for Cu, neutron diffraction).", "Measured on Cu2V2O7 (Fdd2): ordered moment 0.84 μB (for Cu, 5 K, neutron powder diffraction)."], "structure": {"cell": {"a": 7.75, "b": 7.951, "c": 10.087, "beta": 109.85}, "sites": [["Cu", "8f", 0.1888, 0.0714, 0.4856], ["V", "8f", 0.2211, 0.2799, 0.7861], ["O", "4e", 0, 0.6304, 0.25], ["O", "8f", 0.1236, 0.0899, 0.1026], ["O", "8f", 0.2261, 0.0955, 0.8633], ["O", "8f", 0.2396, 0.2511, 0.3731]], "relaxed_in": "r²SCAN", "starting_structure": "a measured one from the Crystallography Open Database"}, "ground_state": {"method": "r²SCAN", "program": "dft", "energy_above_hull_meV_per_atom": 0, "magnetic_order": "antiferromagnetic"}, "notes_on_the_results": {"notes": ["In the calculated order, spins are opposed in all of the Cu–Cu pairs at 2.98 Å and in all at 3.24 Å. The real crystal's pattern can be another.", "It isn't an altermagnet, since an inversion takes one spin's atoms to the other's, which makes the two spins' bands the same at every k-point. Of the orders that were searched, the best altermagnet lies 9.3 meV per Cu higher. That compares the best order of each sort on the structure and k-points of the search's rougher runs, and so leaves out what each gains by relaxing.", "The remaining notes are on the crystal's structure and ground state.", "Without a U, the gap in r²SCAN of a compound with moments on an open d shell can be several times too narrow."]}}